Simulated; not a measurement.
{"formula": "LuVO4", "space_group": "I4_1/amd", "property": "relaxed structure and ground state", "method": {"name": "optB88-vdW", "program": "VASP 6.6.1", "in_general": "The crystal is relaxed with density functional theory in VASP, a plane-wave PAW code, using optB88-vdW, a nonlocal van der Waals functional, with spin. DFT starts from a learned potential's guess (PET-MAD or PET-OMat) where that lies near the starting structure, and from the starting structure too where the guess goes far. A few collinear magnetic orders are tried wherever a moment survives, and the relaxation keeps the starting symmetry unless such an order lowers it. All this is at 0 K, for perfectly ordered crystals, without zero-point energy, spin–orbit coupling or a Hubbard U. VASP gives the energies, forces and stresses, and our own optimiser moves the atoms and the cell, with the stress corrected for the finite cutoff."}, "structure": {"origin_choice": 2, "cell": {"a": 7.056, "c": 6.252}, "sites": [["Lu", "4a", 0, 0.75, 0.125], ["V", "4b", 0, 0.25, 0.375], ["O", "16h", 0, 0.0626, 0.1996]], "relaxed_in": "optB88-vdW", "starting_structure": "a measured one from the Crystallography Open Database", "before_relaxation": {"space_group": "I4_1/amd", "origin_choice": 2, "cell": {"a": 7.023, "c": 6.23}, "sites": [["Lu", "4a", 0, 0.75, 0.125], ["V", "4b", 0, 0.25, 0.375], ["O", "16h", 0, 0.0638, 0.2039]]}}, "values": {"volume_Å3_per_atom": 12.97, "density_g_per_cm3": 6.19, "formation_energy_eV_per_atom": -3.247, "band_gap_eV": 2.86, "least_direct_gap_eV": 2.86, "magnetic_order": "none"}, "measured": ["Measured at 298 K: a = 7.023 Å and c = 6.230 Å (Patwe et al., American Mineralogist, 2009; COD 9013518). The relaxed volume is 1.3% larger. In the measured cell, the relaxed fractional coordinates put every atom within 0.03 Å of its measured place."], "notes_on_the_results": {"notes": ["Relaxed LuVO₄: space group I4_1/amd, 12 atoms in the primitive cell, 12.97 Å³ per atom, 6.19 g/cm³", "Neighbours: Lu has 8 O (4 at 2.25 and 4 at 2.42 Å) [distorted LuO₈ triangular dodecahedron]. V has 4 O at 1.72 Å [VO₄ tetrahedron, angles 101 to 114°]. O has 1 V at 1.72 Å and 2 Lu at 2.25 and 2.42 Å. The shortest Lu–V distance is 3.13 Å, Lu–Lu 3.86 Å and V–V 3.86 Å.", "Formation energy: −3.247 eV per atom, from hcp Lu (space group P6_3/mmc), bcc V (space group Im-3m) and O₂ molecules.", "Magnetism: no moments survive from a start with parallel spins.", "Band gap (optB88-vdW): 2.86 eV, direct, at Γ."]}, "run_times": {"this_calculation": ["VASP, optB88-vdW single point, 2 runs (12 atoms): 38 s (3×3×3 k-mesh, spin-polarised, light settings) and 88 s (5×5×5 k-mesh) on 16 vCPUs (AMD EPYC).", "The learned potential PET-OMat, finite-difference Hessian to precondition DFT's relaxation (12 atoms): 13 s on 4 vCPUs (AMD EPYC).", "VASP, optB88-vdW relaxation (12 atoms, 3×3×3 k-mesh, 4 steps): 3.5 min on 16 vCPUs (AMD EPYC).", "VASP, optB88-vdW single point with band energies (12 atoms, 4×4×4 k-mesh, bands at 63 k-points): 2.4 min on 16 vCPUs (AMD EPYC).", "Together these used 2.1 vCPU-hours."]}}